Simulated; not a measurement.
{"material": "Li(110) on PtSi(111) (MnP structure)", "family": "metal films on ceramics with which they would react", "design": {"metal": "Li(110)", "substrate": "PtSi(111)"}, "interface": "Li(110) on PtSi(111) (MnP structure)", "metal_structure": "bcc", "model": "A clean film on a clean face, at 0 K. It is strained to a common cell with at least six of its atoms to a layer, and never to a smaller one or a multiple of that, even where the two lattices match, so it usually meets the face at many different sites. The work of adhesion is the work to part them, or twice the metal's surface energy if that is less. The contact angle follows from it by the Young–Dupré equation.", "method": "r²SCAN+rVV10 with PAW at 450 eV, in the DFT code. The learned potential PET-MAD searched for the face's reconstruction and the film's placing, and DFT relaxed the lowest that it found, with the ceramic's lower half held and the film's outer layers rigid. There is no dipole correction. Each material's crystal and surface energy, and an insulator's band edges, were calculated once beforehand, and aren't among this design's timed runs.", "check_against_measurements": {"summary": "This method failed its check. On 45 pairs that would react, changes in the work of adhesion were 1.3 J/m² from those of liquid drops, mostly read at second hand, where 0.45 was allowed and predicting none gives 0.94. Under half of the large changes had the right sign. The drops' works were divided by 0.78, for temperature. A real drop lies on the products of its reaction, while this film lies on the unreacted crystal. The angle was not scored, and the height and any barrier are unchecked.", "properties": {}}, "caution": "Some of these results are doubtful; see the notes after them.", "work_of_adhesion_J_per_m2": 1.1, "work_to_part_J_per_m2": 2.46, "work_to_part_before_sides_relax_J_per_m2": 2.96, "work_to_part_by_PET_MAD_J_per_m2": 2.13, "given_back_as_sides_relax_J_per_m2": {"film": 0.3, "ceramic": 0.19}, "contact_angle_degrees": 0, "metal_surface_energy_J_per_m2": 0.55, "ceramic_surface_energy_mean_of_both_faces_J_per_m2": 1.62, "first_layer_above_highest_ceramic_atom_angstrom": 1.07, "first_layer_to_nearest_ceramic_atom": {"Li–Pt": {"least_angstrom": 2.45, "mean_angstrom": 2.72, "film_atoms": 15, "film_atoms_near_the_least": 10, "near_means_within_angstrom": 0.35}, "Li–Si": {"least_angstrom": 2.54, "mean_angstrom": 2.67, "film_atoms": 15, "film_atoms_near_the_least": 14, "near_means_within_angstrom": 0.35}}, "in_the_top_angstrom_of_a_cell_of_the_bare_face": "3 Pt and 3 Si", "area_angstrom2": 133.1, "film_principal_strains": [0.0524, -0.0122], "angle_as_laid_between_film_shortest_in_plane_bond_and_face_shortest_repeat_degrees": 17.3, "k_mesh": [3, 2, 1], "crystals": ["PtSi is indexed in Pnma, with a = 5.602 Å, b = 3.598 Å, c = 5.934 Å, as DFT relaxed it. It started from the Crystallography Open Database's entry 2106969, which PET-MAD relaxed first."], "structure_relaxed_by_PET_MAD": {"cell_angstrom": [[-8.603, 6.662, 0.0], [-11.372, -6.662, 0.0], [0.0, 0.0, 29.439]], "elements": ["Pt", "Pt", "Pt", "Si", "Si", "Si", "Pt", "Pt", "Pt", "Si", "Si", "Si", "Si", "Si", "Si", "Pt", "Pt", "Pt", "Si", "Si", "Si", "Pt", "Pt", "Pt", "Pt", "Pt", "Pt", "Si", "Si", "Si", "Pt", "Pt", "Pt", "Si", "Si", "Si", "Si", "Si", "Si", "Pt", "Pt", "Pt", "Si", "Si", "Si", "Pt", "Pt", "Pt", "Pt", "Pt", "Pt", "Si", "Si", "Si", "Pt", "Pt", "Pt", "Si", "Si", "Si", "Si", "Si", "Si", "Pt", "Pt", "Pt", "Si", "Si", "Si", "Pt", "Pt", "Pt", "Pt", "Pt", "Pt", "Si", "Si", "Si", "Pt", "Pt", "Pt", "Si", "Si", "Si", "Si", "Si", "Si", "Pt", "Pt", "Pt", "Si", "Si", "Si", "Pt", "Pt", "Pt", "Li", "Li", "Li", "Li", "Li", "Li", "Li", "Li", "Li", "Li", "Li", "Li", "Li", "Li", "Li", "Li", "Li", "Li", "Li", "Li", "Li", "Li", "Li", "Li", "Li", "Li", "Li", "Li", "Li", "Li", "Li", "Li", "Li", "Li", "Li", "Li", "Li", "Li", "Li", "Li", "Li", "Li", "Li", "Li", "Li", "Li", "Li", "Li", "Li", "Li", "Li", "Li", "Li", "Li", "Li", "Li", "Li", "Li", "Li", "Li"], "positions_angstrom": [[-5.005, -0.172, 5.5], [-18.321, -0.172, 5.5], [-11.663, -0.172, 5.5], [-9.26, 5.944, 5.728], [-13.974, -0.718, 5.728], [-7.315, -0.718, 5.728], [-9.111, 0.935, 6.179], [-2.453, 0.935, 6.179], [-15.769, 0.935, 6.179], [-7.456, 2.681, 6.113], [-12.17, -3.981, 6.113], [-14.114, 2.681, 6.113], [-11.719, 2.088, 5.836], [-5.06, 2.088, 5.836], [-9.774, -4.574, 5.836], [-10.078, 3.707, 6.345], [-14.792, -2.954, 6.345], [-8.134, -2.954, 6.345], [-3.253, -1.38, 6.524], [-16.57, -1.38, 6.524], [-9.911, -1.38, 6.524], [-5.748, -1.968, 7.447], [-7.693, 4.694, 7.447], [-12.407, -1.968, 7.447], [-13.368, 0.835, 7.76], [-6.71, 0.835, 7.76], [-11.423, -5.827, 7.76], [-9.189, 0.504, 8.471], [-2.531, 0.504, 8.471], [-15.848, 0.504, 8.471], [-11.014, 2.1, 8.751], [-4.355, 2.1, 8.751], [-9.069, -4.562, 8.751], [-9.53, 3.994, 8.802], [-14.244, -2.668, 8.802], [-7.586, -2.668, 8.802], [-13.514, 2.941, 8.902], [-6.855, 2.941, 8.902], [-11.569, -3.721, 8.902], [-3.403, -1.806, 9.015], [-16.719, -1.806, 9.015], [-10.061, -1.806, 9.015], [-5.196, -0.194, 9.291], [-18.512, -0.194, 9.291], [-11.854, -0.194, 9.291], [-1.074, -0.575, 10.049], [-14.39, -0.575, 10.049], [-7.732, -0.575, 10.049], [-8.648, 2.169, 10.378], [-13.359, -4.496, 10.38], [-15.305, 2.166, 10.384], [-11.167, 1.798, 11.157], [-4.516, 1.803, 11.15], [-9.224, -4.865, 11.151], [-12.956, 3.427, 11.434], [-6.296, 3.434, 11.423], [-11.001, -3.227, 11.421], [-2.84, -1.336, 11.566], [-16.151, -1.333, 11.561], [-9.483, -1.337, 11.576], [-8.788, 4.273, 11.604], [-13.496, -2.392, 11.609], [-6.839, -2.397, 11.622], [-5.354, -0.511, 11.722], [-18.663, -0.509, 11.713], [-12.004, -0.511, 11.725], [-7.135, 1.138, 11.98], [-11.852, -5.531, 11.984], [-13.801, 1.126, 12.0], [-9.633, 0.812, 12.722], [-3.011, 0.807, 12.721], [-16.315, 0.803, 12.725], [-10.56, 3.574, 13.062], [-15.276, -3.091, 13.062], [-8.618, -3.109, 13.086], [-13.042, 2.985, 13.908], [-6.366, 3.008, 13.909], [-11.07, -3.689, 13.882], [-8.097, 4.655, 14.185], [-12.761, -2.027, 14.235], [-6.149, -2.024, 14.254], [-11.257, -0.175, 14.326], [-4.666, -0.142, 14.371], [-17.946, -0.189, 14.372], [-2.212, -1.024, 14.284], [-15.535, -1.042, 14.289], [-8.782, -1.029, 14.288], [-7.2, 0.734, 14.375], [-11.981, -5.936, 14.382], [-13.902, 0.686, 14.404], [-8.989, 2.405, 14.696], [-13.786, -4.263, 14.671], [-15.722, 2.365, 14.693], [-11.33, 1.986, 15.301], [-4.692, 2.033, 15.378], [-9.441, -4.698, 15.386], [-29.25, 0.42, 16.416], [-26.013, 0.123, 16.659], [-22.674, 0.435, 16.429], [-20.54, 2.554, 16.446], [-19.074, 4.522, 15.857], [-27.754, -2.53, 16.422], [-23.935, -2.101, 15.99], [-19.446, -0.182, 16.516], [-16.071, 0.389, 16.427], [-13.826, 2.281, 16.52], [-22.595, -4.294, 17.742], [-21.1, -2.411, 16.27], [-26.046, 4.36, 16.091], [-23.087, 4.298, 16.276], [-21.144, 6.408, 16.557], [-30.0, 0.731, 19.339], [-27.519, 2.349, 18.568], [-24.43, 2.552, 18.054], [-21.585, 4.016, 19.069], [-18.706, 4.58, 18.924], [-27.238, -1.019, 19.171], [-24.126, -0.171, 19.095], [-21.13, 0.98, 19.126], [-18.282, 1.839, 18.055], [-15.719, 2.359, 19.082], [-24.536, -2.971, 19.16], [-21.48, -2.005, 19.168], [-18.569, -1.251, 19.142], [-15.698, -0.961, 19.022], [-13.12, 0.458, 19.236], [-28.629, 0.085, 21.483], [-25.781, 0.974, 21.483], [-22.933, 1.862, 21.483], [-20.085, 2.75, 21.483], [-17.237, 3.638, 21.483], [-25.761, -2.135, 21.483], [-22.913, -1.247, 21.483], [-20.065, -0.359, 21.483], [-17.217, 0.529, 21.483], [-14.369, 1.418, 21.483], [-22.893, -4.356, 21.483], [-20.045, -3.468, 21.483], [-25.8, 4.082, 21.483], [-22.952, 4.971, 21.483], [-20.105, 5.859, 21.483], [-30.062, 1.196, 23.939], [-27.214, 2.084, 23.939], [-24.367, 2.972, 23.939], [-21.519, 3.86, 23.939], [-18.671, 4.749, 23.939], [-27.195, -1.025, 23.939], [-24.347, -0.137, 23.939], [-21.499, 0.752, 23.939], [-18.651, 1.64, 23.939], [-15.803, 2.528, 23.939], [-24.327, -3.246, 23.939], [-21.479, -2.357, 23.939], [-18.631, -1.469, 23.939], [-15.783, -0.581, 23.939], [-12.936, 0.307, 23.939]]}, "structure_relaxed_by_DFT": {"cell_angstrom": [[-8.603, 6.662, 0.0], [-11.372, -6.662, 0.0], [0.0, 0.0, 29.439]], "elements": ["Pt", "Pt", "Pt", "Si", "Si", "Si", "Pt", "Pt", "Pt", "Si", "Si", "Si", "Si", "Si", "Si", "Pt", "Pt", "Pt", "Si", "Si", "Si", "Pt", "Pt", "Pt", "Pt", "Pt", "Pt", "Si", "Si", "Si", "Pt", "Pt", "Pt", "Si", "Si", "Si", "Si", "Si", "Si", "Pt", "Pt", "Pt", "Si", "Si", "Si", "Pt", "Pt", "Pt", "Pt", "Pt", "Pt", "Si", "Si", "Si", "Pt", "Pt", "Pt", "Si", "Si", "Si", "Si", "Si", "Si", "Pt", "Pt", "Pt", "Si", "Si", "Si", "Pt", "Pt", "Pt", "Pt", "Pt", "Pt", "Si", "Si", "Si", "Pt", "Pt", "Pt", "Si", "Si", "Si", "Si", "Si", "Si", "Pt", "Pt", "Pt", "Si", "Si", "Si", "Pt", "Pt", "Pt", "Li", "Li", "Li", "Li", "Li", "Li", "Li", "Li", "Li", "Li", "Li", "Li", "Li", "Li", "Li", "Li", "Li", "Li", "Li", "Li", "Li", "Li", "Li", "Li", "Li", "Li", "Li", "Li", "Li", "Li", "Li", "Li", "Li", "Li", "Li", "Li", "Li", "Li", "Li", "Li", "Li", "Li", "Li", "Li", "Li", "Li", "Li", "Li", "Li", "Li", "Li", "Li", "Li", "Li", "Li", "Li", "Li", "Li", "Li", "Li"], "positions_angstrom": [[-5.005, -0.172, 5.5], [-18.321, -0.172, 5.5], [-11.663, -0.172, 5.5], [-9.26, 5.944, 5.728], [-13.974, -0.718, 5.728], [-7.315, -0.718, 5.728], [-9.111, 0.935, 6.179], [-2.453, 0.935, 6.179], [-15.769, 0.935, 6.179], [-7.456, 2.681, 6.113], [-12.17, -3.981, 6.113], [-14.114, 2.681, 6.113], [-11.719, 2.088, 5.836], [-5.06, 2.088, 5.836], [-9.774, -4.574, 5.836], [-10.078, 3.707, 6.345], [-14.792, -2.954, 6.345], [-8.134, -2.954, 6.345], [-3.253, -1.38, 6.524], [-16.57, -1.38, 6.524], [-9.911, -1.38, 6.524], [-5.748, -1.968, 7.447], [-7.693, 4.694, 7.447], [-12.407, -1.968, 7.447], [-13.368, 0.835, 7.76], [-6.71, 0.835, 7.76], [-11.423, -5.827, 7.76], [-9.189, 0.504, 8.471], [-2.531, 0.504, 8.471], [-15.848, 0.504, 8.471], [-11.014, 2.1, 8.751], [-4.355, 2.1, 8.751], [-9.069, -4.562, 8.751], [-9.53, 3.994, 8.802], [-14.244, -2.668, 8.802], [-7.586, -2.668, 8.802], [-13.514, 2.941, 8.902], [-6.855, 2.941, 8.902], [-11.569, -3.721, 8.902], [-3.403, -1.806, 9.015], [-16.719, -1.806, 9.015], [-10.061, -1.806, 9.015], [-5.196, -0.194, 9.291], [-18.512, -0.194, 9.291], [-11.854, -0.194, 9.291], [-1.074, -0.575, 10.049], [-14.39, -0.575, 10.049], [-7.732, -0.575, 10.049], [-8.649, 2.182, 10.368], [-13.363, -4.48, 10.371], [-15.309, 2.182, 10.367], [-11.181, 1.814, 11.137], [-4.533, 1.821, 11.132], [-9.242, -4.848, 11.13], [-12.967, 3.428, 11.424], [-6.308, 3.434, 11.422], [-11.013, -3.228, 11.412], [-2.864, -1.327, 11.528], [-16.175, -1.328, 11.527], [-9.51, -1.326, 11.54], [-8.8, 4.279, 11.592], [-13.517, -2.392, 11.613], [-6.856, -2.394, 11.614], [-5.383, -0.509, 11.706], [-18.687, -0.501, 11.694], [-12.028, -0.51, 11.706], [-7.176, 1.131, 11.975], [-11.892, -5.539, 11.978], [-13.84, 1.118, 11.982], [-9.676, 0.806, 12.69], [-3.05, 0.804, 12.68], [-16.35, 0.799, 12.678], [-10.586, 3.581, 13.024], [-15.322, -3.086, 13.056], [-8.655, -3.108, 13.049], [-13.106, 3.017, 13.873], [-6.426, 3.025, 13.9], [-11.131, -3.661, 13.865], [-8.159, 4.676, 14.139], [-12.847, -2.016, 14.165], [-6.222, -2.005, 14.201], [-11.313, -0.194, 14.289], [-4.705, -0.152, 14.331], [-17.984, -0.187, 14.348], [-2.247, -1.026, 14.272], [-15.579, -1.027, 14.285], [-8.824, -1.042, 14.295], [-7.289, 0.764, 14.356], [-12.064, -5.905, 14.364], [-13.985, 0.724, 14.37], [-9.062, 2.411, 14.674], [-13.869, -4.274, 14.66], [-15.804, 2.368, 14.668], [-11.416, 1.977, 15.204], [-4.778, 2.009, 15.333], [-9.528, -4.692, 15.324], [-29.338, 0.41, 16.388], [-26.067, 0.011, 16.575], [-22.736, 0.422, 16.415], [-20.619, 2.546, 16.426], [-19.182, 4.553, 15.87], [-27.858, -2.527, 16.416], [-23.975, -2.081, 15.954], [-19.514, -0.182, 16.456], [-16.137, 0.405, 16.419], [-13.895, 2.368, 16.467], [-22.611, -4.324, 17.617], [-21.148, -2.384, 16.25], [-26.089, 4.406, 16.058], [-23.149, 4.312, 16.25], [-21.272, 6.449, 16.491], [-30.007, 0.756, 19.334], [-27.462, 2.296, 18.494], [-24.438, 2.545, 17.989], [-21.612, 4.006, 19.029], [-18.728, 4.564, 18.914], [-27.241, -1.036, 19.153], [-24.171, -0.164, 19.079], [-21.144, 0.933, 19.1], [-18.301, 1.822, 17.992], [-15.706, 2.396, 19.088], [-24.474, -2.989, 19.142], [-21.477, -2.073, 19.157], [-18.592, -1.266, 19.082], [-15.697, -0.971, 18.998], [-13.084, 0.46, 19.212], [-28.625, 0.086, 21.477], [-25.777, 0.974, 21.477], [-22.929, 1.862, 21.477], [-20.081, 2.75, 21.477], [-17.233, 3.639, 21.477], [-25.757, -2.135, 21.477], [-22.909, -1.247, 21.477], [-20.061, -0.359, 21.477], [-17.213, 0.53, 21.477], [-14.365, 1.418, 21.477], [-22.889, -4.356, 21.477], [-20.041, -3.468, 21.477], [-25.796, 4.083, 21.477], [-22.948, 4.971, 21.477], [-20.101, 5.859, 21.477], [-30.058, 1.196, 23.933], [-27.21, 2.084, 23.933], [-24.363, 2.972, 23.933], [-21.515, 3.861, 23.933], [-18.667, 4.749, 23.933], [-27.191, -1.025, 23.933], [-24.343, -0.136, 23.933], [-21.495, 0.752, 23.933], [-18.647, 1.64, 23.933], [-15.799, 2.528, 23.933], [-24.323, -3.245, 23.933], [-21.475, -2.357, 23.933], [-18.627, -1.469, 23.933], [-15.779, -0.581, 23.933], [-12.932, 0.308, 23.933]]}, "work_of_adhesion_is_capped": "The calculated work to part is larger than the metal's own work of cohesion, so the work of adhesion is the latter. The work to part is the interface's, and a margin of under about 0.1 J/m² doesn't settle which would break first.", "notes_on_the_results": {"warnings": ["The first layer's atoms have moved sideways against one another by 1.1 Å in rms, so that layer has turned or rearranged under the rest of the film, and the results are for that structure. In PET-MAD this placing takes 2.13 J/m² to part, against a median of 2.12 for all 16.", "The ceramic's top, from which the height is taken, is at its highest Pt, and 0.41 Å above the bare face's. Of the atoms in its outer 1 Å, 7 of 9 Pt have risen by 0.11 to 0.41 Å and 3 of 9 Si have sunk by 0.24 to 0.29 Å. The rest have kept their heights within 0.1 Å.", "By PET-MAD's energies of known phases, these two would react, by 0.19 eV an atom. This is their contact before any new phase has grown."]}, "run_times": ["search of a film's placings with PET-MAD (156 atoms): 138 s on 16 vCPUs (Intel Xeon).", "r²SCAN+rVV10 relaxation of a slab, 6 runs (60 to 156 atoms): 30 to 798 s each on 16 vCPUs (Intel Xeon)."]}